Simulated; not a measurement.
{"formula": "EuIr2Ge2", "space_group": "I4/mmm", "property": "magnetic moments under pressure", "method": {"name": "r²SCAN, from cells of slightly less and more volume with the shape and atoms relaxed, at 0 K", "program": "dft", "known_error": "In our tests of r²SCAN on three strongly magnetic metals, the net moment's fall with pressure was within 12% of the measured one in two of them, but three times too small in YFe₂, and in 29 crystals whose d ln m/d ln V was 1 or more, another meta-GGA found no magnetic order in half, and typically differed by a factor of two in the rest."}, "notes": ["The values leave out spin–orbit coupling.", "The remaining notes are on the crystal's structure and ground state.", "r²SCAN puts Eu's filled 4f levels too high, which narrows the gap of a compound of divalent Eu or closes it, and its volume can be 5% too small.", "r²SCAN can choose the wrong magnetic order in a metal."], "caution": "The crystal's structure or ground state is in some doubt; see the notes after the results.", "structure": {"cell": {"a": 4.175, "c": 10.524}, "sites": [["Eu", "2a", 0, 0, 0], ["Ir", "4d", 0, 0.5, 0.25], ["Ge", "4e", 0, 0, 0.3735]], "relaxed_in": "r²SCAN", "starting_structure": "a calculated one from the Materials Project"}, "values": {"log_moment_slope_with_log_volume": 0.06, "hydrostatic_bulk_modulus_GPa": 122}, "ground_state": {"method": "r²SCAN", "program": "dft", "energy_above_hull_meV_per_atom": 0, "magnetic_order": "ferromagnetic", "kind_of_order_is_decided_in_this_method": false}, "notes_on_the_results": {"notes": ["With 2% less and more volume (steps of 0.02 in ln V), and the shape and atoms relaxed, in the same magnetic order, the pressure changes by +2.61 and −2.27 GPa, which is a bulk modulus of 122 GPa. Each 1% of volume changes a by 0.26% and c by 0.49%.", "The integral of the spin density's size, which is 1.41 μB per atom, changes by −0.13% when squeezed and by +0.10% when stretched, so d ln m/d ln V is 0.06. The net moment changes by −0.012 and +0.007 μB per formula unit.", "The remaining notes are on the crystal's structure and ground state.", "Learned potentials relaxed some other structures of this formula and put them higher, and DFT didn't calculate them, so one may still be lower.", "The magnetic order is undecided, since the lowest states are too close to rank with confidence.", "Spin–orbit coupling takes the ground state's density of states at the Fermi level from 0.47 to 0.59 per eV per atom."]}, "run_times": {"this_property": ["r²SCAN relaxation in a fixed cell, 7 runs (5 atoms, 972 k-points, spin-polarised): from 13 s to 18 s (both of those: 2 steps) on 16 vCPUs (AMD EPYC), summing to 1.7 min."]}}